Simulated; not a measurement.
{"formula": "CaMg2Zn", "space_group": "Cmcm", "property": "orbital make-up of the electronic states", "method": {"name": "r²SCAN, with Löwdin's projections of the states", "program": "our DFT code", "known_error": "In our tests on 61 crystals, our DFT code and VASP agreed within 0.05 eV on a centre and 1 point on a share nine times in ten, but another choice of orbitals often changes a share by 10 to 60% of itself, and typically moves a centre by 0.1 eV, or by 0.3 for an early metal's d and 0.7 for a metal's p."}, "notes": ["Our DFT code projects the states on free atoms' orbitals, made orthogonal by Löwdin's method, and our own script averages over energy, so counts and shares are approximate.", "A shell's centre is the mean energy of the middle 80% of its filled states, over all its element's atoms, and its marks are the means around their 10% and 90% points. Its count includes its share of the bonds, so a formally empty shell has one too.", "In our tests against measurement (in arXiv:1505.05245 and arXiv:2007.11150), r²SCAN put the d states of Zn and Cd 1.6 to 3.2 eV too high.", "Energies are from the Fermi level, and states are counted down to −17 eV. A shell may have gaps between its marks, so its centre is a mean and needn't be a level. Weight in a distant band can pull a mark far out, and the centre too.", "Densities of states are of both spins, and are converged to about 5%, except beside narrow peaks and in dips. Those at the Fermi level are averaged over about 0.1 eV, so beside a steep edge they take in its tail.", "The empty d shell of Ca is projected on for the shares, and not for the counts.", "The d shell of Ca is wide enough to take in part of the neighbours' states, so its weight at the Fermi level can be too high."], "caution": "Some of these results are doubtful; see the notes after them.", "structure": {"cell": {"a": 4.239, "b": 10.995, "c": 8.296}, "sites": [["Ca", "4c", 0, 0.0558, 0.25], ["Mg", "8f", 0, 0.3495, 0.0556], ["Zn", "4c", 0, 0.767, 0.25]], "relaxed_in": "r²SCAN", "starting_structure": "a calculated one from the Open Quantum Materials Database"}, "values": {"filled_shells": {"Zn 3d": {"electrons_per_atom": 10.0, "centre_eV": -7.42, "lower_mark_eV": -7.5, "upper_mark_eV": -7.4}}, "states_at_the_fermi_level_per_eV_per_atom": 0.51, "mean_states_per_eV_per_atom_in_ranges_from_the_fermi_level": {"−1.5 to 0 eV": 0.47, "−0.3 to 0 eV": 0.53, "0 to 0.3 eV": 0.5, "0 to 1.5 eV": 0.5}, "shares_at_the_fermi_level_percent": {"Ca 3d": 33, "the rest": 67}, "states_at_the_fermi_level_per_eV_per_atom_of_its_element": {"Ca 3d": 0.67, "Zn 3d": 0.004}}, "ground_state": {"method": "r²SCAN", "program": "our DFT code", "energy_above_hull_meV_per_atom": 0, "magnetic_order": "none"}, "notes_on_the_results": {"notes": ["Within 1.5 eV of the Fermi level the density of states, per eV and atom and averaged over about 0.1 eV, is highest (0.81) at the upper end of that range. Within 1.5 eV of the Fermi level it is lowest (0.28) at +0.85 eV.", "The rest of the states lies in shells that aren't named, such as most elements' outer s, or in no orbital, as between the atoms. At the Fermi level it is so large that the named shells are a poor description. Most metals' empty p shells aren't projected on, so their neighbours' counts and shares take in part of that weight."]}, "run_times": {"this_property": ["Our DFT code, r²SCAN single point with density of states, 2 runs (8 atoms, 405 k-points, 2,312-point k-mesh for the density of states): 22 s each on 16 vCPUs (AMD EPYC).", "Of these, the runs added for the analysis of the shells (methods run: r²SCAN) used 5.9 vCPU-minutes.", "Of these, the runs added for the analysis of the Fermi level (methods run: r²SCAN) used 5.9 vCPU-minutes.", "A calculation may also rest on runs that weren't added for it."]}}